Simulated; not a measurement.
{"formula": "Nb6Co16Si7", "space_group": "Fm-3m", "property": "shifts of the vibrations at Γ with pressure", "method": {"name": "harmonic modes at Γ, from force constants by displacements in r²SCAN, in cells with 2% less and more volume, with the shape and atoms relaxed, in the same magnetic order", "program": "The DFT code, with our own scripts for the modes and their slopes", "known_error": "In our only test on a metal, Sb, the slope was nearly twice the measured one, while in 14 insulators without moments, half of 62 measured slopes, all under 10 cm⁻¹ per GPa, were met within 0.4."}, "notes": ["A Grüneisen parameter is −d ln ν/d ln V, and a slope is that times the frequency over the bulk modulus, both at zero pressure and 0 K.", "In our tests, two codes' Grüneisen parameters differed by up to 0.15 for lines above 170 cm⁻¹, and mostly by up to 0.4 for those from 90 to 150, and none under 90 was compared. For a line near 90 cm⁻¹ that pressure softens fast, they were −5.9 and −4.4.", "In our tests on 20 non-magnetic metals in r²SCAN, 1.5 times the k-points along each axis changed the highest line's Grüneisen parameter by 3% or less in 18, and by 10 and 14% in the other two.", "The k-points can move a metal's low modes far: in our tests a denser mesh raised one by half in one metal, and made a large imaginary one real in another.", "The remaining notes are on the crystal's structure and ground state.", "r²SCAN can give a metal moments that are too large, or that the real one lacks, and can choose the wrong order."], "caution": "Some of these results are doubtful; see the notes after them.", "values": {"highest_mode_slope_cm-1_per_GPa": 3.5, "highest_mode_gruneisen_parameter": 1.66, "least_gruneisen_parameter_of_modes_from_50_cm-1": 0.98, "modes": [{"frequency_cm-1": 120, "symmetry": "Eg", "allowed_in": "Raman", "gruneisen_parameter": 1.2, "slope_cm-1_per_GPa": 0.6, "kinetic_energy_and_motion": "Nb 92%"}, {"frequency_cm-1": 140, "symmetry": "T1u", "allowed_in": "infrared", "gruneisen_parameter": 2.1, "slope_cm-1_per_GPa": 1.3, "kinetic_energy_and_motion": "Nb 74%, Co 23%"}, {"frequency_cm-1": 145, "symmetry": "T2u", "allowed_in": "neither Raman nor infrared", "gruneisen_parameter": 2.2, "slope_cm-1_per_GPa": 1.4, "kinetic_energy_and_motion": "Nb 79%"}, {"frequency_cm-1": 152, "symmetry": "T1g", "allowed_in": "neither Raman nor infrared", "gruneisen_parameter": 1.8, "slope_cm-1_per_GPa": 1.2, "kinetic_energy_and_motion": "Nb 70%, Co 30%"}, {"frequency_cm-1": 161, "symmetry": "T1u", "allowed_in": "infrared", "gruneisen_parameter": 2.9, "slope_cm-1_per_GPa": 2.1, "kinetic_energy_and_motion": "Nb 62%, Co 29%"}, {"frequency_cm-1": 164, "symmetry": "T2g", "allowed_in": "Raman", "gruneisen_parameter": 1.2, "slope_cm-1_per_GPa": 0.9, "kinetic_energy_and_motion": "Co 79%, Nb 21%"}, {"frequency_cm-1": 169, "symmetry": "Eu", "allowed_in": "neither Raman nor infrared", "gruneisen_parameter": 1.5, "slope_cm-1_per_GPa": 1.1, "kinetic_energy_and_motion": "Co 99%"}, {"frequency_cm-1": 181, "symmetry": "A1g", "allowed_in": "Raman", "gruneisen_parameter": 2.71, "slope_cm-1_per_GPa": 2.2, "kinetic_energy_and_motion": "Nb 99%"}, {"frequency_cm-1": 182, "symmetry": "T1g", "allowed_in": "neither Raman nor infrared", "gruneisen_parameter": 1.66, "slope_cm-1_per_GPa": 1.3, "kinetic_energy_and_motion": "Co 70%, Nb 30%"}, {"frequency_cm-1": 185, "symmetry": "T1u", "allowed_in": "infrared", "gruneisen_parameter": 1.28, "slope_cm-1_per_GPa": 1.0, "kinetic_energy_and_motion": "Co 78%"}, {"frequency_cm-1": 194, "symmetry": "T2u", "allowed_in": "neither Raman nor infrared", "gruneisen_parameter": 1.54, "slope_cm-1_per_GPa": 1.3, "kinetic_energy_and_motion": "Co 75%, Si 19%"}, {"frequency_cm-1": 198, "symmetry": "T2g", "allowed_in": "Raman", "gruneisen_parameter": 2.71, "slope_cm-1_per_GPa": 2.4, "kinetic_energy_and_motion": "Nb 76%, Co 24%"}, {"frequency_cm-1": 213, "symmetry": "Eu", "allowed_in": "neither Raman nor infrared", "gruneisen_parameter": 1.14, "slope_cm-1_per_GPa": 1.1, "kinetic_energy_and_motion": "Co 79%, Si 21%"}, {"frequency_cm-1": 215, "symmetry": "T2g", "allowed_in": "Raman", "gruneisen_parameter": 1.7, "slope_cm-1_per_GPa": 1.6, "kinetic_energy_and_motion": "Co 97%"}, {"frequency_cm-1": 228, "symmetry": "T1u", "allowed_in": "infrared", "gruneisen_parameter": 1.31, "slope_cm-1_per_GPa": 1.3, "kinetic_energy_and_motion": "Co 86%"}, {"frequency_cm-1": 232, "symmetry": "Eg", "allowed_in": "Raman", "gruneisen_parameter": 1.8, "slope_cm-1_per_GPa": 1.8, "kinetic_energy_and_motion": "Co 92%"}, {"frequency_cm-1": 239, "symmetry": "T2u", "allowed_in": "neither Raman nor infrared", "gruneisen_parameter": 1.31, "slope_cm-1_per_GPa": 1.4, "kinetic_energy_and_motion": "Co 70%, Si 19%"}, {"frequency_cm-1": 242, "symmetry": "T2g", "allowed_in": "Raman", "gruneisen_parameter": 1.74, "slope_cm-1_per_GPa": 1.9, "kinetic_energy_and_motion": "Co 100%"}, {"frequency_cm-1": 249, "symmetry": "T1u", "allowed_in": "infrared", "gruneisen_parameter": 1.45, "slope_cm-1_per_GPa": 1.6, "kinetic_energy_and_motion": "Co 58%, Si 39%"}, {"frequency_cm-1": 256, "symmetry": "T1g", "allowed_in": "neither Raman nor infrared", "gruneisen_parameter": 1.74, "slope_cm-1_per_GPa": 2.0, "kinetic_energy_and_motion": "Co 99%"}, {"frequency_cm-1": 261, "symmetry": "A2u", "allowed_in": "neither Raman nor infrared", "gruneisen_parameter": 0.98, "slope_cm-1_per_GPa": 1.1, "kinetic_energy_and_motion": "Co 99%"}, {"frequency_cm-1": 288, "symmetry": "A1g", "allowed_in": "Raman", "gruneisen_parameter": 1.04, "slope_cm-1_per_GPa": 1.3, "kinetic_energy_and_motion": "Co 99%"}, {"frequency_cm-1": 292, "symmetry": "A2u", "allowed_in": "neither Raman nor infrared", "gruneisen_parameter": 1.35, "slope_cm-1_per_GPa": 1.7, "kinetic_energy_and_motion": "Co 100%"}, {"frequency_cm-1": 311, "symmetry": "Eg", "allowed_in": "Raman", "gruneisen_parameter": 1.55, "slope_cm-1_per_GPa": 2.1, "kinetic_energy_and_motion": "Co 100%"}, {"frequency_cm-1": 318, "symmetry": "T2u", "allowed_in": "neither Raman nor infrared", "gruneisen_parameter": 1.91, "slope_cm-1_per_GPa": 2.7, "kinetic_energy_and_motion": "Si 75%, Co 23%; stretches Co–Si"}, {"frequency_cm-1": 320, "symmetry": "A1g", "allowed_in": "Raman", "gruneisen_parameter": 1.57, "slope_cm-1_per_GPa": 2.2, "kinetic_energy_and_motion": "Co 100%"}, {"frequency_cm-1": 321, "symmetry": "T1u", "allowed_in": "infrared", "gruneisen_parameter": 1.76, "slope_cm-1_per_GPa": 2.5, "kinetic_energy_and_motion": "Si 86%; stretches Co–Si"}, {"frequency_cm-1": 332, "symmetry": "T2g", "allowed_in": "Raman", "gruneisen_parameter": 1.53, "slope_cm-1_per_GPa": 2.2, "kinetic_energy_and_motion": "Co 100%"}, {"frequency_cm-1": 370, "symmetry": "T1u", "allowed_in": "infrared", "gruneisen_parameter": 1.81, "slope_cm-1_per_GPa": 2.9, "kinetic_energy_and_motion": "Si 88%; stretches Co–Si"}, {"frequency_cm-1": 391, "symmetry": "T2u", "allowed_in": "neither Raman nor infrared", "gruneisen_parameter": 1.8, "slope_cm-1_per_GPa": 3.1, "kinetic_energy_and_motion": "Si 74%, Co 23%; stretches Co–Si"}, {"frequency_cm-1": 408, "symmetry": "T1u", "allowed_in": "infrared", "gruneisen_parameter": 1.86, "slope_cm-1_per_GPa": 3.3, "kinetic_energy_and_motion": "Si 68%, Co 32%; stretches Co–Si"}, {"frequency_cm-1": 450, "symmetry": "A2u", "allowed_in": "neither Raman nor infrared", "gruneisen_parameter": 1.78, "slope_cm-1_per_GPa": 3.5, "kinetic_energy_and_motion": "Si 99%; stretches Co–Si"}, {"frequency_cm-1": 474, "symmetry": "T1u", "allowed_in": "infrared", "gruneisen_parameter": 1.69, "slope_cm-1_per_GPa": 3.5, "kinetic_energy_and_motion": "Si 76%, Co 24%; stretches Co–Si"}, {"frequency_cm-1": 484, "symmetry": "Eu", "allowed_in": "neither Raman nor infrared", "gruneisen_parameter": 1.66, "slope_cm-1_per_GPa": 3.5, "kinetic_energy_and_motion": "Si 77%, Co 23%; stretches Co–Si"}], "bulk_modulus_GPa": 228}, "structure": {"cell": {"a": 11.165}, "sites": [["Nb", "24e", 0.2952, 0, 0], ["Co", "32f", 0.1185, 0.1185, 0.1185], ["Co", "32f", 0.3289, 0.3289, 0.3289], ["Si", "4a", 0, 0, 0], ["Si", "24d", 0, 0.25, 0.25]], "relaxed_in": "r²SCAN", "starting_structure": "a calculated one from the Materials Project"}, "ground_state": {"method": "r²SCAN", "program": "dft", "energy_above_hull_meV_per_atom": 0, "magnetic_order": "antiferromagnetic"}, "notes_on_the_results": {"notes": ["If it's really a metal, free electrons largely hide the infrared lines.", "A separate calculation of its harmonic spectrum, by frozen waves, found no imaginary mode at its own wavevectors."]}, "run_times": {"this_property": ["r²SCAN relaxation in a fixed cell, 3 runs (29 atoms, 7×7×7 k-mesh, spin-polarised): from 74 s (2 steps) to 1.9 min (4 steps) on 16 vCPUs (AMD EPYC), summing to 4.9 min.", "r²SCAN finite-difference Γ-point phonons with their ground state, 3 runs (29 atoms, 7×7×7 k-mesh, spin-polarised): 71 to 79 min each on 16 vCPUs (AMD EPYC), summing to 3.7 h.", "Together these used 61 vCPU-hours."]}}